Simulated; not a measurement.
{"formula": "La2Au3ZnAl4", "space_group": "P-4m2", "property": "Mössbauer parameters", "of": {"nucleus": "197Au"}, "method": {"name": "r²SCAN", "program": "dft", "known_error": "Those of linear gold(I) were 11 to 38% too small, and those of square-planar gold(III) up to 1.9 mm/s off, most of all where the measured one is near zero."}, "notes": ["Spin–orbit coupling is left out, which can move the gradients at and beside Au. In our tests it moved some heavy elements' by next to nothing, and Bi's in Bi₂Se₃ by over half.", "The line was fitted to shifts from −1.47 to +2.45 mm/s, so one outside that range may be further off."], "values": {"sites": {"Au1": {"isomer_shift_mm_per_s": null, "quadrupole_splitting_mm_per_s": -1.65, "Vzz_1e21_V_per_m2": -15.6, "asymmetry": 0, "Vzz_axis": "along c"}, "Au2": {"isomer_shift_mm_per_s": null, "quadrupole_splitting_mm_per_s": 0.61, "Vzz_1e21_V_per_m2": 5.67, "asymmetry": 0.34, "Vzz_axis": "along c (towards a neighbouring Al)"}}}, "structure": {"cell": {"a": 4.412, "c": 10.576}, "sites": [["La", "2g", 0, 0.5, 0.247], ["Au", "1a", 0, 0, 0], ["Au", "2g", 0, 0.5, 0.6289], ["Zn", "1b", 0.5, 0.5, 0], ["Al", "1c", 0.5, 0.5, 0.5], ["Al", "1d", 0, 0, 0.5], ["Al", "2g", 0, 0.5, 0.869]], "relaxed_in": "r²SCAN", "starting_structure": "a calculated one from the Alexandria database"}, "ground_state": {"method": "r²SCAN", "program": "dft", "energy_above_hull_meV_per_atom": 0, "magnetic_order": "none"}, "notes_on_the_results": {"notes": ["The parameters are for atoms at rest. Velocities are for the γ ray of 77.3 keV. The splitting has the sign of eQVzz, for the ground level's tabulated quadrupole moment Q of +547 mb (Stone, IAEA, INDC(NDS)-0833, 2021). A site's number counts its element's sites in the structure's order.", "At Au1 the isomer shift comes out as +4.34 mm/s.", "At Au2 the isomer shift comes out as +5.41 mm/s.", "By Löwdin's projections in the DFT code, Au1's d orbitals hold 9.58 electrons, and dxy + dx²−y² − (dxz + dyz)/2 − dz² is +0.02, with z along the axis of Vzz; Au2's d orbitals hold 9.53 electrons, and dxy + dx²−y² − (dxz + dyz)/2 − dz² is 0.00, with z along the axis of Vzz. These counts move charge from anions to cations, so they compare only between sites with like neighbours, and to about 0.03 electron. A positive imbalance makes Vzz more positive, but uneven p orbitals, which aren't counted, often outweigh it.", "The isomer shift is against a source in Pt, from the density at the nucleus by a straight line that is fitted to the measured shifts of 12 sites. It misses those by nearly a fifth of their range, so the shift isn't given as a value."]}, "run_times": {"this_property": ["r²SCAN single point with electric field gradients (10 atoms, 1,960 k-points): 2.6 min on 4 vCPUs (Intel Xeon).", "r²SCAN single point with electric field gradients on a coarser k-mesh as a check (10 atoms, 968 k-points): 94 s on 4 vCPUs (Intel Xeon).", "r²SCAN single point (10 atoms, 432 k-points): 38 s on 4 vCPUs (AMD EPYC).", "Together these used 19 vCPU-minutes."]}}